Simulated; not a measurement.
{"formula": "La3YCu2O8", "space_group": "P4mm", "property": "a calculation that gave no result", "of": {"calculation": "magnetocrystalline anisotropy", "settings": {"functional": "r2SCAN", "self-consistent": false}}, "method": {"name": "magnetocrystalline anisotropy, for the crystal as relaxed in r²SCAN+U (U = 3 eV on Cu)", "program": "dft"}, "notes": ["The remaining notes are on the crystal's structure and ground state.", "In our tests on ten oxides and oxychlorides of divalent Cu, the gap in r²SCAN with a U missed measured ones by 0.4 eV on average, and was from 1.0 too narrow to 0.4 too wide.", "r²SCAN+U can choose the wrong magnetic order, or give one to a crystal that really has none."], "structure": {"cell": {"a": 3.96, "c": 12.367}, "sites": [["La", "1a", 0, 0, 0], ["La", "1a", 0, 0, 0.3033], ["La", "1b", 0.5, 0.5, 0.5125], ["Y", "1b", 0.5, 0.5, 0.8046], ["Cu", "1a", 0, 0, 0.6673], ["Cu", "1b", 0.5, 0.5, 0.1518], ["O", "2c", 0.5, 0, 0.1514], ["O", "2c", 0.5, 0, 0.4077], ["O", "2c", 0.5, 0, 0.6648], ["O", "2c", 0.5, 0, 0.8952]], "relaxed_in": "r²SCAN+U (U = 3 eV on Cu)", "starting_structure": "a guess, made by putting other elements into another crystal's structure, and relaxing or resizing it with learned potentials"}, "ground_state": {"method": "r²SCAN+U", "program": "dft", "energy_above_hull_meV_per_atom": 18, "magnetic_order": "antiferromagnetic"}, "notes_on_the_results": {"notes": ["The anisotropy is not settled, since the spins' response to spin–orbit coupling could not be solved in second variation. Self-consistent runs, which don't need that response, weren't made."]}, "run_times": {"this_calculation": ["r²SCAN single point with force-theorem magnetic anisotropy, stopped by an error (28 atoms, 75 k-points, spin-polarised): 2.2 min on 16 vCPUs (AMD EPYC).", "r²SCAN single point (28 atoms, 75 k-points, spin-polarised): 97 s on 16 vCPUs (AMD EPYC).", "pymatgen, Ewald sums of magnetic dipoles: 1 s on 4 vCPUs (AMD EPYC).", "Together these used 61 vCPU-minutes."]}}